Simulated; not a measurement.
{"formula": "TbWO4Br", "space_group": "P-1", "property": "band gap", "method": {"name": "HSE06, without phonons or spin–orbit coupling, but for the values that name the coupling", "program": "our DFT code", "known_error": "In our tests on 25 oxides of early transition metals to which it gave 2 to 4 eV, HSE06 missed the measured gap, mostly an edge of absorption, by 0.4 eV on average, and was usually too wide."}, "notes": ["Real 4f levels can lie within the gap, and absorb light below it.", "Coordinates of k are in the reciprocal axes of the conventional cell.", "The remaining notes are on the crystal's structure and ground state.", "Tb is calculated as trivalent, with its 4f electrons held in the core, so their moment and levels are left out. Its PAW file is pslibrary's, regenerated with an added f projector that was set by agreement with VASP.", "The ground state's values with spin–orbit coupling are our DFT code's without it, plus the changes that VASP finds in r²SCAN, since our DFT code can't add it with our PAW files that hold 4f electrons in the core."], "values": {"band_gap_eV": 3.68, "gap_type": "indirect", "valence_top_at": "zone-boundary point k = (0, 0.5, −0.5)", "conduction_bottom_at": "zone-boundary point k = (0.5, 0, −0.5)", "least_direct_gap_eV": 3.96, "least_direct_gap_at": "zone-boundary point k = (0, 0.5, −0.5)", "band_gap_with_spin_orbit_eV": 3.61, "least_direct_gap_with_spin_orbit_eV": 3.88}, "structure": {"cell": {"a": 6.948, "b": 7.26, "c": 10.932, "alpha": 103.37, "beta": 108.1, "gamma": 94.36}, "sites": [["Tb", "2i", 0.1207, 0.3398, 0.2342], ["Tb", "2i", 0.1611, 0.1097, 0.7321], ["W", "2i", 0.2263, 0.8157, 0.1328], ["W", "2i", 0.2686, 0.5886, 0.6256], ["O", "2i", 0.0951, 0.011, 0.1821], ["O", "2i", 0.1386, 0.6359, 0.1982], ["O", "2i", 0.1568, 0.7838, 0.7018], ["O", "2i", 0.1571, 0.7345, 0.9579], ["O", "2i", 0.1622, 0.5046, 0.4485], ["O", "2i", 0.2264, 0.4017, 0.6975], ["O", "2i", 0.4653, 0.3472, 0.3328], ["O", "2i", 0.5053, 0.1176, 0.7952], ["Br", "2i", 0.2381, -0.0051, 0.4794], ["Br", "2i", 0.3136, 0.2816, 0.0192]], "relaxed_in": "r²SCAN", "starting_structure": "a calculated one from the Materials Project"}, "ground_state": {"method": "r²SCAN", "program": "our DFT code", "energy_above_hull_meV_per_atom": 0, "band_gap_eV": 2.92, "band_gap_with_spin_orbit_eV": 2.86, "magnetic_order_without_4f_moments": "none"}, "notes_on_the_results": {"notes": ["The gap with spin–orbit coupling is HSE06's, less the 0.07 eV that the coupling takes from the gap in VASP's r²SCAN on this structure. That is only an estimate. The least direct gap with it is estimated in the same way. The coupling can't be added in our DFT code, since our PAW files with 4f electrons in the core are only scalar-relativistic.", "The remaining notes are on the crystal's structure and ground state.", "Tb's filled 4f level can really lie above the anions' bands, and narrow the gap greatly. Tb₂O₃'s measured optical gap is 3.8 eV (quoted by Gillen et al., arXiv:1208.0503), while in our test HSE06 gave 5.1 with Tb's 4f shell frozen."]}, "run_times": {"this_property": ["Our DFT code, HSE06 single point with band energies (28 atoms, 24 k-points, bands at 4 k-points): 5.5 min on 32 vCPUs (AMD EPYC)."]}}